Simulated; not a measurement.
{"material": "amorphous Al₂O₃ on Si", "family": "amorphous oxides melted in DFT on cubic channels", "design": {"channel": "Si", "host": "Al", "guest": null, "share": 0.2, "nitrogen": 0}, "what": "one periodic stack of amorphous Al₂O₃ and Si(001), with two interfaces", "formula": "Al54O97Si88", "method": "A stack is periodic, with two abrupt interfaces on Si(001), and has no native oxide, interlayer, hydrogen or fixed charge. The insulator has just enough extra anions to take the electrons of the faces' cut bonds. The insulator was first melted and quenched between the faces by the learned potential PET-MAD. It was melted again by Langevin dynamics in r²SCAN (420 eV, Γ point, steps of 3 fs, every mass set to 25 u), for 3.6 ps at 4500 K, and cooled over 8.1 ps. The channel was held as the potential had left it, and its outer three planes were freed below 1100 K. Then r²SCAN relaxed it for up to about eight steps at one k-point, with the channel's inner planes held, and lined up the two sides by the potentials at their atoms. The insulator's edges are medians over 6 cells of the glass alone, which PET-MAD quenched and r²SCAN relaxed. They are from PBE0 with 1/ε∞ of exact exchange, in one snapshot of PET-MAD's zero-point and 300 K vibrations. The channel's edges are HSE06's at r²SCAN's lattice, with the valence edge raised as spin–orbit coupling raises r²SCAN's. The code is our DFT code, but for the channel's lattice and spin–orbit shift and the glass's ε∞, which are VASP's.", "check_against_measurements": {"summary": "This method failed its check, on eight pairs whose measured values were already known, all by internal photoemission in one group. The insulator's conduction edge over the channel's valence edge was 0.46 eV off about its mean miss (root mean square), where 0.35 was asked. The same stacks gave about 0.6 without the DFT melt, and one value for every pair would give 0.22. The edge lay 0.4 eV too low on silicon, on average, with ZrO₂'s 0.9 eV too low, and 0.4 eV too high on Ge and GaAs. Barriers for holes weren't scored. The channel's gap, which the barrier for electrons subtracts, is unchecked, as are the density, the permittivity and the bonds.", "properties": {}}, "caveats": ["The channel's faces keep much of the shape that the potential gave them. In trials, about three quarters of silicon's bonds to the insulator outlasted the DFT melt, and a third of Ge's and GaAs's. A silica-rich glass may melt only in part, as half or more of a silica layer's bonds outlasted it too.", "A stack has a gap if r²SCAN gives it over 0.3 eV at its one k-point. The others are averaged in, and the mean is unsound if they are the majority.", "By our own rule, a cell is partly crystallised if its cations' strongest Bragg peak is over half a perfect crystal's. Glassy ones have 0.15 to 0.4 of it, and some lie between.", "The hybrid's gaps of these glasses can miss those of real films by about 2 eV either way. Silica's is 9.9 eV against a measured 8.9 (Afanas'ev and Stesmans, 2000)."], "against_photoemission": "In this design's mean, the insulator's conduction edge over the channel's valence edge is 0.46 eV below the median of 4 series of measurements (whose values span 0.6 eV), and the barrier for holes is 1.09 eV above the median of 6 series of measurements (whose values span 1.0 eV). Without the DFT melt, the insulator's conduction edge over the channel's valence edge is 1.12 eV below the median of 4 series of measurements (whose values span 0.6 eV), and the barrier for holes is 1.76 eV above the median of 6 series of measurements (whose values span 1.0 eV).", "this_stack": {"electron_barrier_ev": 2.221, "hole_barrier_ev": null, "r2scan_gap_at_one_k_point_ev": 0.014}, "mean_of_all_stacks": {"electron_barrier_ev": 1.792, "hole_barrier_ev": null, "percent_with_a_gap": 70.0}, "partly_crystallised": false, "strongest_bragg_peak_of_the_cations": 0.218, "mean_atom_of_the_channel_faces": {"bonds_to_insulator_anions": 1.875, "bonds_to_insulator_cations": 0.0, "bonds_along_the_face": 0.125, "share_with_under_four_bonds": 0.0}, "largest_force_left_ev_angstrom": 0.156, "without_the_dft_melt": {"electron_barrier_ev": null, "hole_barrier_ev": null, "why_null": "On silicon, melts by this potential put the conduction edges of Al₂O₃, AlN and ZrO₂ 0.9 to 1.7 eV below those from internal photoemission, so such melts' barriers are left null where the cations are mostly Al or mostly Zr."}, "share_of_face_bonds_that_outlasted_the_dft_melt": 0.72, "share_of_insulator_bonds_that_outlasted_it": 0.09, "oxygen_oxygen_bonds": 0, "structure_from_learned_potential": {"lattice_angstrom": [[10.88, 0.0, 0.0], [0.0, 10.88, 0.0], [0.0, 0.0, 31.815]], "sites_fractional": [["Si", 0.9858, 0.9999, 0.4211], ["Si", 0.2833, 0.2843, 0.4274], ["Si", 0.9831, 0.5084, 0.4249], ["Si", 0.2757, 0.7603, 0.4272], ["Si", 0.4585, 0.9912, 0.4324], ["Si", 0.8019, 0.2759, 0.4306], ["Si", 0.5034, 0.4711, 0.4278], ["Si", 0.7983, 0.7824, 0.4251], ["Si", 0.1307, 0.3891, 0.3884], ["Si", 0.3738, 0.1323, 0.3841], ["Si", 0.1294, 0.8724, 0.3862], ["Si", 0.3891, 0.6198, 0.3866], ["Si", 0.6401, 0.3643, 0.3865], ["Si", 0.879, 0.1356, 0.3799], ["Si", 0.6253, 0.8844, 0.3934], ["Si", 0.876, 0.633, 0.379], ["Si", 0.0114, 0.2592, 0.3418], ["Si", 0.25, 0.001, 0.3425], ["Si", 0.0069, 0.755, 0.3403], ["Si", 0.2555, 0.5055, 0.3429], ["Si", 0.5067, 0.2505, 0.3423], ["Si", 0.7453, 0.0034, 0.3436], ["Si", 0.5081, 0.7548, 0.3449], ["Si", 0.7478, 0.5002, 0.3415], ["Si", 0.125, 0.125, 0.2992], ["Si", 0.375, 0.375, 0.2992], ["Si", 0.125, 0.625, 0.2992], ["Si", 0.375, 0.875, 0.2992], ["Si", 0.625, 0.125, 0.2992], ["Si", 0.875, 0.375, 0.2992], ["Si", 0.625, 0.625, 0.2992], ["Si", 0.875, 0.875, 0.2992], ["Si", 0.0, 0.0, 0.2565], ["Si", 0.25, 0.25, 0.2565], ["Si", 0.0, 0.5, 0.2565], ["Si", 0.25, 0.75, 0.2565], ["Si", 0.5, 0.0, 0.2565], ["Si", 0.75, 0.25, 0.2565], ["Si", 0.5, 0.5, 0.2565], ["Si", 0.75, 0.75, 0.2565], ["Si", 0.125, 0.375, 0.2137], ["Si", 0.375, 0.125, 0.2137], ["Si", 0.125, 0.875, 0.2137], ["Si", 0.375, 0.625, 0.2137], ["Si", 0.625, 0.375, 0.2137], ["Si", 0.875, 0.125, 0.2137], ["Si", 0.625, 0.875, 0.2137], ["Si", 0.875, 0.625, 0.2137], ["Si", 0.0, 0.25, 0.171], ["Si", 0.25, 0.0, 0.171], ["Si", 0.0, 0.75, 0.171], ["Si", 0.25, 0.5, 0.171], ["Si", 0.5, 0.25, 0.171], ["Si", 0.75, 0.0, 0.171], ["Si", 0.5, 0.75, 0.171], ["Si", 0.75, 0.5, 0.171], ["Si", 0.125, 0.125, 0.1282], ["Si", 0.375, 0.375, 0.1282], ["Si", 0.125, 0.625, 0.1282], ["Si", 0.375, 0.875, 0.1282], ["Si", 0.625, 0.125, 0.1282], ["Si", 0.875, 0.375, 0.1282], ["Si", 0.625, 0.625, 0.1282], ["Si", 0.875, 0.875, 0.1282], ["Si", 0.9992, 0.0028, 0.0848], ["Si", 0.2498, 0.247, 0.087], ["Si", 0.002, 0.5003, 0.0829], ["Si", 0.2492, 0.75, 0.0827], ["Si", 0.5009, 0.9979, 0.0849], ["Si", 0.7523, 0.2498, 0.0831], ["Si", 0.5023, 0.4996, 0.0857], ["Si", 0.7555, 0.746, 0.0864], ["Si", 0.1322, 0.3701, 0.0423], ["Si", 0.3704, 0.1216, 0.0439], ["Si", 0.1168, 0.8744, 0.0414], ["Si", 0.3765, 0.617, 0.0408], ["Si", 0.6259, 0.3775, 0.041], ["Si", 0.8828, 0.1303, 0.0389], ["Si", 0.633, 0.8713, 0.0448], ["Si", 0.8818, 0.6334, 0.0401], ["Si", 0.0348, 0.2345, 0.9934], ["Si", 0.2287, 0.0131, 0.9984], ["Si", 0.9865, 0.7648, 0.9891], ["Si", 0.2995, 0.4435, 0.002], ["Si", 0.4588, 0.2829, 0.0048], ["Si", 0.7733, 0.9786, 0.001], ["Si", 0.53, 0.7239, 0.003], ["Si", 0.7397, 0.5217, 0.9987], ["O", 0.4411, 0.0555, 0.4812], ["O", 0.4763, 0.0068, 0.911], ["O", 0.949, 0.9259, 0.7021], ["Al", 0.8677, 0.6287, 0.6839], ["Al", 0.0764, 0.4093, 0.5469], ["O", 0.7338, 0.2239, 0.8141], ["Al", 0.2487, 0.4207, 0.8993], ["O", 0.3098, 0.258, 0.8932], ["O", 0.8892, 0.3976, 0.4407], ["O", 0.9737, 0.2539, 0.6926], ["Al", 0.1326, 0.6856, 0.9278], ["Al", 0.9671, 0.3771, 0.6527], ["Al", 0.8925, 0.7008, 0.8144], ["O", 0.5444, 0.5972, 0.7015], ["Al", 0.3074, 0.565, 0.5846], ["O", 0.9842, 0.5496, 0.5368], ["Al", 0.5335, 0.0418, 0.7372], ["O", 0.4029, 0.3824, 0.7181], ["O", 0.3699, 0.9909, 0.7367], ["O", 0.6335, 0.6247, 0.9824], ["O", 0.8115, 0.0775, 0.7337], ["O", 0.94, 0.0599, 0.5535], ["O", 0.5434, 0.2572, 0.8751], ["O", 0.5343, 0.0699, 0.6818], ["Al", 0.7508, 0.5237, 0.852], ["O", 0.7771, 0.2098, 0.5628], ["O", 0.7881, 0.1378, 0.6467], ["O", 0.9561, 0.8467, 0.8528], ["O", 0.3562, 0.136, 0.55], ["O", 0.9704, 0.3095, 0.6035], ["O", 0.8833, 0.8279, 0.7774], ["O", 0.9002, 0.4573, 0.8725], ["O", 0.1947, 0.9052, 0.6808], ["O", 0.9654, 0.7997, 0.528], ["O", 0.8138, 0.558, 0.7985], ["O", 0.8801, 0.8798, 0.9877], ["Al", 0.4503, 0.6449, 0.6519], ["O", 0.6322, 0.8979, 0.7386], ["Al", 0.2441, 0.397, 0.6382], ["O", 0.4897, 0.7742, 0.9564], ["O", 0.3823, 0.5056, 0.878], ["O", 0.9234, 0.525, 0.7239], ["Al", 0.6421, 0.9718, 0.9148], ["O", 0.7615, 0.7425, 0.7005], ["O", 0.5971, 0.6085, 0.6234], ["O", 0.8352, 0.4962, 0.6503], ["O", 0.1911, 0.1916, 0.748], ["Al", 0.6275, 0.2696, 0.5638], ["Al", 0.5956, 0.5692, 0.5686], ["O", 0.26, 0.0964, 0.8231], ["Al", 0.0745, 0.8146, 0.7028], ["O", 0.2986, 0.6885, 0.8161], ["O", 0.7875, 0.2054, 0.475], ["O", 0.7088, 0.8175, 0.9167], ["O", 0.6925, 0.0302, 0.9632], ["Al", 0.2973, 0.3358, 0.7544], ["Al", 0.0499, 0.4985, 0.8526], ["O", 0.1921, 0.4461, 0.5873], ["Al", 0.2664, 0.2482, 0.8388], ["O", 0.889, 0.8955, 0.4384], ["Al", 0.0586, 0.2875, 0.7401], ["O", 0.5841, 0.5233, 0.4659], ["Al", 0.3304, 0.998, 0.521], ["Al", 0.121, 0.1552, 0.4955], ["O", 0.6201, 0.4322, 0.8276], ["O", 0.1093, 0.4514, 0.6669], ["Al", 0.5262, 0.4268, 0.8726], ["Al", 0.6262, 0.1784, 0.655], ["O", 0.4431, 0.5908, 0.5503], ["O", 0.5461, 0.187, 0.6053], ["O", 0.2702, 0.4514, 0.9531], ["Al", 0.6817, 0.4652, 0.6346], ["Al", 0.6018, 0.3012, 0.7918], ["Al", 0.9908, 0.9316, 0.8081], ["Al", 0.0358, 0.9311, 0.545], ["Al", 0.0891, 0.5501, 0.7136], ["O", 0.4665, 0.8035, 0.6781], ["O", 0.182, 0.4499, 0.506], ["O", 0.4038, 0.3634, 0.4455], ["O", 0.4799, 0.7594, 0.8811], ["Al", 0.2416, 0.0407, 0.7732], ["O", 0.3534, 0.8857, 0.439], ["O", 0.1518, 0.4233, 0.7457], ["Al", 0.4428, 0.1738, 0.9099], ["Al", 0.8758, 0.1836, 0.5198], ["O", 0.132, 0.552, 0.897], ["O", 0.7728, 0.2697, 0.9063], ["O", 0.3705, 0.5022, 0.6358], ["Al", 0.9006, 0.1576, 0.6016], ["Al", 0.8266, 0.4452, 0.7603], ["O", 0.167, 0.0093, 0.5171], ["O", 0.3583, 0.8582, 0.5439], ["Al", 0.5991, 0.7587, 0.7083], ["O", 0.1386, 0.8961, 0.7828], ["O", 0.1297, 0.8985, 0.5912], ["Al", 0.4143, 0.216, 0.5025], ["O", 0.2603, 0.2179, 0.4754], ["Al", 0.3846, 0.8648, 0.9228], ["O", 0.7071, 0.0346, 0.8716], ["Al", 0.5501, 0.4308, 0.7115], ["Al", 0.8795, 0.6667, 0.5203], ["Al", 0.8605, 0.794, 0.8944], ["O", 0.1345, 0.1241, 0.9837], ["O", 0.145, 0.6927, 0.7364], ["O", 0.2217, 0.6703, 0.5489], ["O", 0.025, 0.0927, 0.4586], ["O", 0.6284, 0.5446, 0.8948], ["Al", 0.8069, 0.8989, 0.7334], ["O", 0.2571, 0.6978, 0.4746], ["Al", 0.91, 0.0926, 0.6853], ["Al", 0.133, 0.6002, 0.5026], ["O", 0.4817, 0.2378, 0.9577], ["Al", 0.254, 0.8006, 0.582], ["O", 0.6217, 0.3484, 0.6674], ["O", 0.154, 0.3715, 0.8506], ["O", 0.2862, 0.2471, 0.6339], ["O", 0.8035, 0.6789, 0.8607], ["Al", 0.7011, 0.191, 0.8681], ["O", 0.6518, 0.4209, 0.5825], ["O", 0.0132, 0.6873, 0.6746], ["O", 0.0133, 0.075, 0.638], ["O", 0.0243, 0.2627, 0.5212], ["O", 0.6712, 0.3976, 0.7484], ["O", 0.5417, 0.2859, 0.5195], ["O", 0.0451, 0.6319, 0.8159], ["O", 0.2635, 0.7563, 0.9053], ["O", 0.2903, 0.9452, 0.9596], ["Al", 0.5959, 0.6972, 0.9139], ["O", 0.9201, 0.3116, 0.7695], ["O", 0.9671, 0.0833, 0.8019], ["O", 0.5141, 0.7553, 0.4885], ["O", 0.8146, 0.4754, 0.9591], ["Al", 0.3694, 0.9416, 0.6812], ["O", 0.3247, 0.0112, 0.6299], ["O", 0.9988, 0.3028, 0.9506], ["Al", 0.3824, 0.153, 0.6063], ["Al", 0.8481, 0.1648, 0.7814], ["O", 0.9733, 0.7496, 0.9328], ["O", 0.3654, 0.3262, 0.8034], ["Al", 0.6361, 0.6589, 0.4876], ["O", 0.027, 0.6091, 0.4592], ["O", 0.5477, 0.1729, 0.7651], ["Al", 0.3528, 0.6692, 0.8657], ["Al", 0.8769, 0.3721, 0.9226], ["O", 0.7131, 0.6336, 0.5374], ["O", 0.1221, 0.691, 0.9829], ["Al", 0.1545, 0.9964, 0.6358], ["Al", 0.1686, 0.7257, 0.7908], ["O", 0.3317, 0.7112, 0.6175], ["Al", 0.3815, 0.7135, 0.5148], ["O", 0.7829, 0.7068, 0.4701]]}, "structure_after_r2scan_melt": {"lattice_angstrom": [[10.88, 0.0, 0.0], [0.0, 10.88, 0.0], [0.0, 0.0, 31.815]], "sites_fractional": [["Si", 0.9759, 0.9876, 0.4294], ["Si", 0.2792, 0.2625, 0.4347], ["Si", 0.9756, 0.4856, 0.4261], ["Si", 0.2637, 0.776, 0.4282], ["Si", 0.4703, 0.9868, 0.4292], ["Si", 0.7672, 0.2787, 0.4294], ["Si", 0.4946, 0.4631, 0.4322], ["Si", 0.7682, 0.7816, 0.4294], ["Si", 0.1257, 0.3706, 0.3902], ["Si", 0.3712, 0.1289, 0.3844], ["Si", 0.1191, 0.8795, 0.3852], ["Si", 0.377, 0.6199, 0.3922], ["Si", 0.6292, 0.3722, 0.3834], ["Si", 0.8654, 0.1274, 0.3878], ["Si", 0.621, 0.8836, 0.3878], ["Si", 0.8682, 0.6317, 0.386], ["Si", 0.9994, 0.2451, 0.3443], ["Si", 0.2479, 0.0005, 0.3423], ["Si", 0.9972, 0.7497, 0.342], ["Si", 0.2509, 0.4984, 0.345], ["Si", 0.4988, 0.2492, 0.3414], ["Si", 0.7463, 0.0027, 0.3429], ["Si", 0.4988, 0.7479, 0.3453], ["Si", 0.7504, 0.5048, 0.3421], ["Si", 0.125, 0.125, 0.2992], ["Si", 0.375, 0.375, 0.2992], ["Si", 0.125, 0.625, 0.2992], ["Si", 0.375, 0.875, 0.2992], ["Si", 0.625, 0.125, 0.2992], ["Si", 0.875, 0.375, 0.2992], ["Si", 0.625, 0.625, 0.2992], ["Si", 0.875, 0.875, 0.2992], ["Si", 0.0, 0.0, 0.2565], ["Si", 0.25, 0.25, 0.2565], ["Si", 0.0, 0.5, 0.2565], ["Si", 0.25, 0.75, 0.2565], ["Si", 0.5, 0.0, 0.2565], ["Si", 0.75, 0.25, 0.2565], ["Si", 0.5, 0.5, 0.2565], ["Si", 0.75, 0.75, 0.2565], ["Si", 0.125, 0.375, 0.2137], ["Si", 0.375, 0.125, 0.2137], ["Si", 0.125, 0.875, 0.2137], ["Si", 0.375, 0.625, 0.2137], ["Si", 0.625, 0.375, 0.2137], ["Si", 0.875, 0.125, 0.2137], ["Si", 0.625, 0.875, 0.2137], ["Si", 0.875, 0.625, 0.2137], ["Si", 0.0, 0.25, 0.171], ["Si", 0.25, 0.0, 0.171], ["Si", 0.0, 0.75, 0.171], ["Si", 0.25, 0.5, 0.171], ["Si", 0.5, 0.25, 0.171], ["Si", 0.75, 0.0, 0.171], ["Si", 0.5, 0.75, 0.171], ["Si", 0.75, 0.5, 0.171], ["Si", 0.125, 0.125, 0.1282], ["Si", 0.375, 0.375, 0.1282], ["Si", 0.125, 0.625, 0.1282], ["Si", 0.375, 0.875, 0.1282], ["Si", 0.625, 0.125, 0.1282], ["Si", 0.875, 0.375, 0.1282], ["Si", 0.625, 0.625, 0.1282], ["Si", 0.875, 0.875, 0.1282], ["Si", 0.9957, 0.0073, 0.0862], ["Si", 0.2534, 0.2452, 0.0838], ["Si", 0.0004, 0.4964, 0.0831], ["Si", 0.2529, 0.7485, 0.0842], ["Si", 0.4966, 0.0039, 0.0818], ["Si", 0.7441, 0.2553, 0.0821], ["Si", 0.4988, 0.5028, 0.0815], ["Si", 0.752, 0.7477, 0.0854], ["Si", 0.1266, 0.3686, 0.0405], ["Si", 0.3771, 0.1335, 0.0349], ["Si", 0.1309, 0.8865, 0.0472], ["Si", 0.3735, 0.6211, 0.0372], ["Si", 0.6211, 0.382, 0.0354], ["Si", 0.8685, 0.1272, 0.0405], ["Si", 0.622, 0.8711, 0.0448], ["Si", 0.8803, 0.6263, 0.0413], ["Si", 0.013, 0.2273, 0.9952], ["Si", 0.2227, 0.022, 0.9966], ["Si", 0.9928, 0.7823, 0.0055], ["Si", 0.283, 0.4563, 0.9976], ["Si", 0.4595, 0.3034, 0.9897], ["Si", 0.767, 0.9697, 0.9993], ["Si", 0.5227, 0.7357, 0.9946], ["Si", 0.7349, 0.5333, 0.9939], ["O", 0.4957, 0.0523, 0.4726], ["O", 0.2256, 0.2395, 0.8428], ["O", 0.0253, 0.2774, 0.693], ["Al", 0.5431, 0.3062, 0.7939], ["Al", 0.9644, 0.2734, 0.5769], ["O", 0.9902, 0.0213, 0.7176], ["Al", 0.4618, 0.5458, 0.8711], ["O", 0.3773, 0.9326, 0.8721], ["O", 0.8746, 0.3801, 0.4387], ["O", 0.6942, 0.3982, 0.7973], ["Al", 0.161, 0.1448, 0.807], ["Al", 0.859, 0.4946, 0.6495], ["Al", 0.2492, 0.7223, 0.7414], ["O", 0.3534, 0.6025, 0.7585], ["Al", 0.0453, 0.7444, 0.8], ["O", 0.9, 0.5697, 0.5974], ["Al", 0.4645, 0.7023, 0.7806], ["O", 0.5043, 0.0057, 0.7961], ["O", 0.6382, 0.5374, 0.729], ["O", 0.6373, 0.643, 0.9833], ["O", 0.8373, 0.6143, 0.7489], ["O", 0.7004, 0.2504, 0.4725], ["O", 0.9279, 0.3913, 0.7691], ["O", 0.2591, 0.0125, 0.8011], ["Al", 0.7135, 0.4365, 0.851], ["O", 0.7683, 0.9084, 0.5516], ["O", 0.5838, 0.7193, 0.6903], ["O", 0.3728, 0.8176, 0.7578], ["O", 0.1242, 0.6848, 0.6241], ["O", 0.8885, 0.3456, 0.6228], ["O", 0.7692, 0.0099, 0.7519], ["O", 0.9506, 0.2798, 0.9525], ["O", 0.8339, 0.8055, 0.7048], ["O", 0.98, 0.5743, 0.6782], ["O", 0.7736, 0.1391, 0.6736], ["O", 0.244, 0.7406, 0.9061], ["Al", 0.4892, 0.1899, 0.5874], ["O", 0.469, 0.1084, 0.6422], ["Al", 0.0354, 0.6511, 0.5802], ["O", 0.4718, 0.8171, 0.9567], ["O", 0.216, 0.4966, 0.9535], ["O", 0.9472, 0.873, 0.8042], ["Al", 0.3551, 0.8618, 0.9234], ["O", 0.7325, 0.3097, 0.8893], ["O", 0.6234, 0.7476, 0.779], ["O", 0.5881, 0.2154, 0.7529], ["O", 0.3938, 0.3786, 0.781], ["Al", 0.0462, 0.0519, 0.6009], ["Al", 0.0847, 0.6649, 0.4988], ["O", 0.4916, 0.6646, 0.8343], ["Al", 0.8366, 0.9692, 0.6809], ["O", 0.2476, 0.689, 0.6863], ["O", 0.5781, 0.4874, 0.4775], ["O", 0.8526, 0.0177, 0.8825], ["O", 0.7053, 0.9936, 0.9555], ["Al", 0.4862, 0.0488, 0.8495], ["Al", 0.7032, 0.7013, 0.7322], ["O", 0.9609, 0.7242, 0.5328], ["Al", 0.643, 0.7336, 0.8365], ["O", 0.881, 0.875, 0.445], ["Al", 0.3253, 0.0385, 0.6612], ["O", 0.7173, 0.4072, 0.5491], ["Al", 0.3236, 0.6693, 0.5545], ["Al", 0.2661, 0.9728, 0.5725], ["O", 0.4978, 0.2197, 0.8401], ["O", 0.0433, 0.2834, 0.5291], ["Al", 0.5724, 0.2548, 0.892], ["Al", 0.2851, 0.7547, 0.6331], ["O", 0.9078, 0.124, 0.5684], ["O", 0.6542, 0.1202, 0.5951], ["O", 0.1987, 0.7669, 0.8134], ["Al", 0.6327, 0.3395, 0.5104], ["Al", 0.6306, 0.0953, 0.6496], ["Al", 0.1359, 0.1043, 0.7137], ["Al", 0.7976, 0.7748, 0.528], ["Al", 0.7788, 0.4553, 0.7488], ["O", 0.198, 0.9922, 0.6241], ["O", 0.8066, 0.4025, 0.6952], ["O", 0.3902, 0.3613, 0.4462], ["O", 0.6575, 0.8568, 0.8686], ["Al", 0.3756, 0.9776, 0.7583], ["O", 0.3717, 0.8755, 0.4364], ["O", 0.9154, 0.9785, 0.6283], ["Al", 0.0918, 0.7985, 0.9128], ["Al", 0.0989, 0.1464, 0.5089], ["O", 0.9605, 0.7403, 0.8901], ["O", 0.7984, 0.4842, 0.9516], ["O", 0.1639, 0.6184, 0.545], ["Al", 0.6126, 0.059, 0.7564], ["Al", 0.1436, 0.2908, 0.6527], ["O", 0.1313, 0.0308, 0.5488], ["O", 0.1993, 0.438, 0.6367], ["Al", 0.2751, 0.3799, 0.8246], ["O", 0.9105, 0.4495, 0.8691], ["O", 0.4359, 0.4789, 0.6809], ["Al", 0.5918, 0.6372, 0.5048], ["O", 0.2617, 0.1877, 0.4812], ["Al", 0.2801, 0.5802, 0.9135], ["O", 0.8822, 0.8768, 0.9929], ["Al", 0.9445, 0.6901, 0.7161], ["Al", 0.3646, 0.4534, 0.6282], ["Al", 0.0817, 0.3575, 0.7448], ["O", 0.1154, 0.1226, 0.9841], ["O", 0.1481, 0.2092, 0.7561], ["O", 0.2941, 0.8155, 0.5764], ["O", 0.0374, 0.0607, 0.4677], ["O", 0.9815, 0.6107, 0.8199], ["Al", 0.7064, 0.9777, 0.9005], ["O", 0.1933, 0.7504, 0.472], ["Al", 0.9943, 0.4511, 0.816], ["Al", 0.5836, 0.5566, 0.6781], ["O", 0.5041, 0.2778, 0.9422], ["Al", 0.8694, 0.2691, 0.6732], ["O", 0.5136, 0.9841, 0.719], ["O", 0.5563, 0.4218, 0.8647], ["O", 0.3812, 0.0777, 0.5583], ["O", 0.3014, 0.4986, 0.8628], ["Al", 0.8549, 0.3636, 0.9203], ["O", 0.5138, 0.2493, 0.5307], ["O", 0.2357, 0.1793, 0.6739], ["O", 0.6753, 0.9401, 0.6593], ["O", 0.3623, 0.6114, 0.6075], ["O", 0.1389, 0.4193, 0.7971], ["O", 0.4278, 0.3298, 0.604], ["O", 0.3914, 0.8735, 0.654], ["O", 0.437, 0.5994, 0.9206], ["O", 0.2597, 0.956, 0.9535], ["Al", 0.352, 0.4627, 0.7325], ["O", 0.1926, 0.4539, 0.7164], ["O", 0.5891, 0.0853, 0.8906], ["O", 0.443, 0.661, 0.519], ["O", 0.7385, 0.6057, 0.8531], ["Al", 0.1443, 0.5696, 0.6678], ["O", 0.6961, 0.5375, 0.6361], ["O", 0.0063, 0.0877, 0.8111], ["Al", 0.7915, 0.0267, 0.5854], ["Al", 0.9204, 0.0035, 0.769], ["O", 0.1121, 0.9268, 0.8749], ["O", 0.078, 0.7223, 0.7451], ["Al", 0.7448, 0.5345, 0.5797], ["O", 0.0281, 0.5531, 0.4665], ["O", 0.2665, 0.0013, 0.7158], ["Al", 0.9684, 0.9738, 0.8517], ["Al", 0.8928, 0.6206, 0.8669], ["O", 0.6987, 0.6557, 0.5477], ["O", 0.0711, 0.7532, 0.9641], ["Al", 0.5362, 0.8704, 0.6785], ["Al", 0.2432, 0.8982, 0.8414], ["O", 0.0772, 0.2091, 0.6118], ["Al", 0.4124, 0.1419, 0.5073], ["O", 0.7119, 0.7358, 0.476]]}, "structure_after_r2scan": {"lattice_angstrom": [[10.88, 0.0, 0.0], [0.0, 10.88, 0.0], [0.0, 0.0, 31.815]], "sites_fractional": [["Si", 0.979, 0.9863, 0.4304], ["Si", 0.2803, 0.2587, 0.4355], ["Si", 0.9779, 0.4813, 0.4272], ["Si", 0.2609, 0.7753, 0.4294], ["Si", 0.4684, 0.9833, 0.4291], ["Si", 0.7679, 0.2769, 0.4286], ["Si", 0.4926, 0.4635, 0.4334], ["Si", 0.7727, 0.7779, 0.4318], ["Si", 0.1293, 0.3676, 0.391], ["Si", 0.371, 0.1247, 0.3848], ["Si", 0.1201, 0.8782, 0.3852], ["Si", 0.3768, 0.62, 0.3927], ["Si", 0.6254, 0.3737, 0.3835], ["Si", 0.8695, 0.1245, 0.3872], ["Si", 0.6238, 0.8792, 0.3895], ["Si", 0.8713, 0.6282, 0.3864], ["Si", 0.0023, 0.2472, 0.3449], ["Si", 0.2459, 0.0006, 0.3422], ["Si", 0.9989, 0.7496, 0.3427], ["Si", 0.2521, 0.497, 0.3461], ["Si", 0.4991, 0.248, 0.3422], ["Si", 0.7471, 0.0004, 0.3436], ["Si", 0.5008, 0.7464, 0.3461], ["Si", 0.7484, 0.5036, 0.3424], ["Si", 0.125, 0.125, 0.2992], ["Si", 0.375, 0.375, 0.2992], ["Si", 0.125, 0.625, 0.2992], ["Si", 0.375, 0.875, 0.2992], ["Si", 0.625, 0.125, 0.2992], ["Si", 0.875, 0.375, 0.2992], ["Si", 0.625, 0.625, 0.2992], ["Si", 0.875, 0.875, 0.2992], ["Si", 0.0, 0.0, 0.2565], ["Si", 0.25, 0.25, 0.2565], ["Si", 0.0, 0.5, 0.2565], ["Si", 0.25, 0.75, 0.2565], ["Si", 0.5, 0.0, 0.2565], ["Si", 0.75, 0.25, 0.2565], ["Si", 0.5, 0.5, 0.2565], ["Si", 0.75, 0.75, 0.2565], ["Si", 0.125, 0.375, 0.2137], ["Si", 0.375, 0.125, 0.2137], ["Si", 0.125, 0.875, 0.2137], ["Si", 0.375, 0.625, 0.2137], ["Si", 0.625, 0.375, 0.2137], ["Si", 0.875, 0.125, 0.2137], ["Si", 0.625, 0.875, 0.2137], ["Si", 0.875, 0.625, 0.2137], ["Si", 0.0, 0.25, 0.171], ["Si", 0.25, 0.0, 0.171], ["Si", 0.0, 0.75, 0.171], ["Si", 0.25, 0.5, 0.171], ["Si", 0.5, 0.25, 0.171], ["Si", 0.75, 0.0, 0.171], ["Si", 0.5, 0.75, 0.171], ["Si", 0.75, 0.5, 0.171], ["Si", 0.125, 0.125, 0.1282], ["Si", 0.375, 0.375, 0.1282], ["Si", 0.125, 0.625, 0.1282], ["Si", 0.375, 0.875, 0.1282], ["Si", 0.625, 0.125, 0.1282], ["Si", 0.875, 0.375, 0.1282], ["Si", 0.625, 0.625, 0.1282], ["Si", 0.875, 0.875, 0.1282], ["Si", 0.9949, 0.0061, 0.0863], ["Si", 0.2518, 0.2459, 0.0839], ["Si", 0.0036, 0.4962, 0.0838], ["Si", 0.2551, 0.7473, 0.0841], ["Si", 0.4966, 0.0047, 0.0826], ["Si", 0.7445, 0.2545, 0.082], ["Si", 0.5014, 0.502, 0.0836], ["Si", 0.7529, 0.7471, 0.0857], ["Si", 0.1269, 0.3679, 0.0401], ["Si", 0.3779, 0.1343, 0.0351], ["Si", 0.1322, 0.8876, 0.0475], ["Si", 0.378, 0.6218, 0.0378], ["Si", 0.6217, 0.3833, 0.0359], ["Si", 0.8701, 0.126, 0.0402], ["Si", 0.6235, 0.8701, 0.0445], ["Si", 0.8798, 0.6238, 0.0417], ["Si", 0.0147, 0.2279, 0.9954], ["Si", 0.2239, 0.022, 0.9971], ["Si", 0.9931, 0.7792, 0.0065], ["Si", 0.2844, 0.4565, 0.9982], ["Si", 0.4597, 0.3035, 0.9906], ["Si", 0.7683, 0.9675, 0.0002], ["Si", 0.5262, 0.7351, 0.9959], ["Si", 0.7367, 0.5315, 0.9941], ["O", 0.4909, 0.0514, 0.4731], ["O", 0.2277, 0.2345, 0.8442], ["O", 0.0277, 0.2739, 0.6945], ["Al", 0.5445, 0.2966, 0.7941], ["Al", 0.9618, 0.2637, 0.5781], ["O", 0.9971, 0.0144, 0.719], ["Al", 0.462, 0.5419, 0.8717], ["O", 0.3809, 0.9314, 0.8735], ["O", 0.8738, 0.3792, 0.4387], ["O", 0.6923, 0.3913, 0.7982], ["Al", 0.1642, 0.1367, 0.8088], ["Al", 0.8622, 0.486, 0.6511], ["Al", 0.2539, 0.7133, 0.7424], ["O", 0.361, 0.594, 0.759], ["Al", 0.0531, 0.7383, 0.8008], ["O", 0.9023, 0.5608, 0.5986], ["Al", 0.4707, 0.6938, 0.7817], ["O", 0.5119, 0.996, 0.7979], ["O", 0.642, 0.5285, 0.7309], ["O", 0.6379, 0.6408, 0.9832], ["O", 0.8416, 0.6069, 0.7504], ["O", 0.6994, 0.2481, 0.472], ["O", 0.9326, 0.3856, 0.7712], ["O", 0.2645, 0.0074, 0.8023], ["Al", 0.7097, 0.4326, 0.8518], ["O", 0.7717, 0.8956, 0.5545], ["O", 0.5884, 0.7132, 0.6923], ["O", 0.3778, 0.8095, 0.7596], ["O", 0.1283, 0.6771, 0.6247], ["O", 0.8884, 0.3376, 0.6244], ["O", 0.7744, 0.001, 0.7522], ["O", 0.9559, 0.2797, 0.9523], ["O", 0.8399, 0.7971, 0.7057], ["O", 0.985, 0.5655, 0.6801], ["O", 0.7757, 0.132, 0.6769], ["O", 0.2457, 0.7406, 0.9072], ["Al", 0.4914, 0.1834, 0.5895], ["O", 0.468, 0.1025, 0.644], ["Al", 0.0381, 0.6394, 0.581], ["O", 0.4759, 0.8182, 0.9582], ["O", 0.2168, 0.4977, 0.9546], ["O", 0.9494, 0.863, 0.8046], ["Al", 0.3587, 0.8583, 0.9247], ["O", 0.736, 0.3082, 0.8896], ["O", 0.631, 0.7422, 0.7805], ["O", 0.5923, 0.2022, 0.7542], ["O", 0.3956, 0.368, 0.7809], ["Al", 0.0444, 0.0449, 0.6026], ["Al", 0.0869, 0.6577, 0.5001], ["O", 0.4966, 0.6593, 0.8352], ["Al", 0.838, 0.9595, 0.6843], ["O", 0.2546, 0.678, 0.6871], ["O", 0.577, 0.4834, 0.4783], ["O", 0.8572, 0.0123, 0.8825], ["O", 0.7109, 0.9933, 0.9556], ["Al", 0.49, 0.0457, 0.8503], ["Al", 0.7083, 0.6934, 0.7341], ["O", 0.963, 0.7131, 0.5344], ["Al", 0.6472, 0.7298, 0.8383], ["O", 0.8822, 0.8752, 0.4464], ["Al", 0.3256, 0.0281, 0.6637], ["O", 0.7178, 0.4005, 0.551], ["Al", 0.3269, 0.662, 0.5561], ["Al", 0.2662, 0.9674, 0.5746], ["O", 0.498, 0.2122, 0.8403], ["O", 0.0415, 0.2788, 0.5308], ["Al", 0.5732, 0.2533, 0.8924], ["Al", 0.2884, 0.7458, 0.6341], ["O", 0.9074, 0.1139, 0.571], ["O", 0.6552, 0.1156, 0.5978], ["O", 0.2043, 0.7618, 0.8141], ["Al", 0.633, 0.3345, 0.5119], ["Al", 0.6303, 0.0883, 0.6522], ["Al", 0.1428, 0.0978, 0.7158], ["Al", 0.8041, 0.7619, 0.531], ["Al", 0.7803, 0.4464, 0.7506], ["O", 0.1993, 0.9858, 0.6256], ["O", 0.8112, 0.3937, 0.6973], ["O", 0.3891, 0.3603, 0.4469], ["O", 0.6602, 0.8531, 0.8697], ["Al", 0.3827, 0.9696, 0.7598], ["O", 0.3701, 0.8738, 0.439], ["O", 0.9124, 0.972, 0.6314], ["Al", 0.0914, 0.7975, 0.914], ["Al", 0.1011, 0.1431, 0.5108], ["O", 0.9611, 0.735, 0.8921], ["O", 0.7994, 0.4835, 0.9508], ["O", 0.1694, 0.6082, 0.5451], ["Al", 0.6207, 0.0476, 0.7579], ["Al", 0.1467, 0.2823, 0.6538], ["O", 0.1316, 0.0268, 0.5503], ["O", 0.203, 0.4293, 0.6383], ["Al", 0.2782, 0.3744, 0.8258], ["O", 0.919, 0.4435, 0.8705], ["O", 0.4375, 0.4712, 0.6821], ["Al", 0.5931, 0.6297, 0.5068], ["O", 0.2621, 0.1874, 0.4834], ["Al", 0.2837, 0.5803, 0.9147], ["O", 0.8825, 0.8725, 0.994], ["Al", 0.9481, 0.6806, 0.7178], ["Al", 0.3679, 0.4487, 0.6294], ["Al", 0.0841, 0.3505, 0.7465], ["O", 0.1177, 0.1229, 0.9844], ["O", 0.1508, 0.2024, 0.7582], ["O", 0.2971, 0.8098, 0.5777], ["O", 0.039, 0.0625, 0.4681], ["O", 0.9837, 0.6078, 0.8214], ["Al", 0.7132, 0.9764, 0.9006], ["O", 0.1887, 0.7477, 0.4723], ["Al", 0.9974, 0.4481, 0.8178], ["Al", 0.5852, 0.5486, 0.6802], ["O", 0.5022, 0.2774, 0.9425], ["Al", 0.8721, 0.26, 0.6752], ["O", 0.519, 0.9739, 0.7208], ["O", 0.5548, 0.417, 0.8662], ["O", 0.3827, 0.0741, 0.5598], ["O", 0.3047, 0.4934, 0.8639], ["Al", 0.8599, 0.3631, 0.9202], ["O", 0.513, 0.2445, 0.532], ["O", 0.2387, 0.1721, 0.6764], ["O", 0.6751, 0.9334, 0.6598], ["O", 0.3664, 0.6036, 0.6085], ["O", 0.1429, 0.4191, 0.7985], ["O", 0.4362, 0.3268, 0.6062], ["O", 0.3938, 0.8646, 0.6546], ["O", 0.4398, 0.5943, 0.9214], ["O", 0.2625, 0.9533, 0.9544], ["Al", 0.3531, 0.4532, 0.7332], ["O", 0.1934, 0.4469, 0.7177], ["O", 0.5932, 0.084, 0.8911], ["O", 0.4442, 0.6575, 0.52], ["O", 0.7401, 0.5992, 0.8544], ["Al", 0.1484, 0.5607, 0.6694], ["O", 0.6977, 0.5284, 0.6377], ["O", 0.0084, 0.0794, 0.8111], ["Al", 0.7911, 0.0166, 0.5878], ["Al", 0.9266, 0.9947, 0.7695], ["O", 0.1128, 0.9216, 0.875], ["O", 0.0853, 0.7139, 0.7459], ["Al", 0.7443, 0.5252, 0.5824], ["O", 0.0255, 0.5469, 0.4687], ["O", 0.2712, 0.9928, 0.718], ["Al", 0.9709, 0.9659, 0.8513], ["Al", 0.8968, 0.6141, 0.8685], ["O", 0.6981, 0.6464, 0.5496], ["O", 0.0739, 0.7523, 0.9659], ["Al", 0.5389, 0.8625, 0.68], ["Al", 0.2472, 0.8924, 0.8425], ["O", 0.0789, 0.2037, 0.6128], ["Al", 0.4118, 0.1392, 0.5092], ["O", 0.7174, 0.7282, 0.4785]]}, "definitions": "The barrier for holes is the channel's valence edge less the insulator's, and that for electrons is the insulator's conduction edge less the channel's. By our own rule, the glass's valence edge passes over one filled level for every 20 anions, which in oxides usually puts it 0.2 to 0.7 eV under the highest, and with nitrogen can put it further. Its conduction edge passes over up to as many empty levels that are spread over fewer than ten atoms.", "notes_on_the_results": {"why_null": "The main method's barriers for holes are left null, as their mean misses the measurements on this pair by over 1 eV. So are any other method's that miss by as much, and any estimate that is made from them."}, "run_times": ["r²SCAN and HSE06 on the channel's crystal in our DFT code (8 atoms): 26 s on 16 vCPUs (Intel Xeon).", "melt, quench and vibrations of the glass with PET-MAD, 6 runs (125 atoms): 1,840 to 2,189 s each on 4 vCPUs (Intel Xeon).", "r²SCAN relaxation of the glass in our DFT code, 6 runs (125 atoms): 111 to 282 s each on 16 vCPUs (AMD EPYC, Intel Xeon).", "levels of the glass in our DFT code, once with HSE06 and twice with dielectric-dependent PBE0, 6 runs (125 atoms): 141 to 354 s each on 16 vCPUs (AMD EPYC, Intel Xeon).", "melt and quench of the insulator on the channel with PET-MAD, 10 runs (239 atoms): 743 to 2,150 s each on 16 vCPUs (AMD EPYC, Intel Xeon).", "r²SCAN dynamics of the stack in our DFT code, 390 runs (239 atoms): 314 to 3,130 s each on 16 vCPUs (AMD EPYC, Intel Xeon).", "r²SCAN relaxation of the stack in our DFT code, 20 runs (239 atoms): 70 to 174 s each on 16 vCPUs (AMD EPYC, Intel Xeon)."]}